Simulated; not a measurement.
{"formula": "Cu2Ga2TeS3", "space_group": "C2", "property": "band gap's change with temperature", "method": {"name": "the non-adiabatic theory of Allen, Heine and Cardona, with r²SCAN's electrons and harmonic phonons from displaced atoms in a supercell, and a learned potential's thermal expansion", "program": "VASP 6.6.1, with our DFT code for the Born charges, the electronic permittivity and the expansion's effect on the gap; UPET 0.3.1 for the learned potentials; phonopy 4.13.0 to test the phonons; and our own scripts for the force constants, the longest polar waves, Fröhlich's estimate and the expansion", "known_error": "In our tests on tetrahedral group IV, III–V and II–VI semiconductors, 12 slopes near 300 K were typically 12% off measurement, mostly too gentle, and 15 zero-point shifts 40% off (most against the values in Miglio et al., arXiv:2011.12765), mostly too large in size, but other crystals may err far more: in LiH the method missed nearly all of the gap's measured fall from 0 to 300 K."}, "notes": ["Each shift, and each change of the cell, is from the static crystal, whose atoms are at rest. A band edge's shift is positive upward in energy. The edges' wave vectors are the ground state's, and a real or warm crystal may order its valleys otherwise. Excitons, spin–orbit coupling and the phonons' anharmonicity are left out.", "The thermal expansion is by the quasi-harmonic approximation to first order, in the learned potential PET-OMAD, on a structure that the potential relaxed and DFT didn't. Its strains are put on the cell that is given, and DFT gives their effect on the gap.", "Such potentials' expansions are typically 10 to 20% off measurement, and sometimes far more, and they often err on which axis expands more.", "The phonons were calculated in one supercell, of 64 atoms and with one wave vector for its electrons, and interpolated to a mesh of 16×16×16, with a correction for longer polar waves.", "The interpolation has the atoms' dipoles but not their quadrupoles, which overstates the piezoelectric coupling to sound, and can steepen the gap's fall by a few hundredths of a meV/K.", "With Te, spin–orbit coupling can change an edge and its shift.", "The real gap of some compounds of Cu widens with warming. If this is such a crystal, even the slope's sign may be wrong. After our tests, and with our DFT code, this method gave PbTe +0.03 meV/K in all and −0.08 at a fixed lattice, against a measured +0.3 to +0.5 (quoted in arXiv:1809.02643).", "Fröhlich's binding, αħω, is what the field of the polar phonons alone would give a carrier at its band edge, and is only for comparison. Its mass is the square of the mean of √m over directions and over the edge's bands, a polar phonon's energy from the edge.", "The gap at 300 K is the ground state's gap without spin–orbit coupling plus the shift, so it has that gap's error.", "The remaining notes are on the crystal's structure and ground state.", "r²SCAN puts Cu's and Ag's filled d levels too high, so such a compound's gap is typically 0.6 to 1.1 eV too narrow, and can close."], "values": {"slope_at_300_K_meV_per_K": -0.22, "zero_point_shift_meV": -67, "shift_at_300_K_meV": -101, "change_from_0_to_300_K_meV": -34, "band_gap_at_300_K_in_r²SCAN_eV": 0.88, "by_vibrations_at_a_fixed_lattice": {"slope_at_300_K_meV_per_K": -0.16, "zero_point_shift_meV": -46, "shift_at_300_K_meV": -75}, "by_thermal_expansion": {"slope_at_300_K_meV_per_K": -0.06, "zero_point_shift_meV": -21, "shift_at_300_K_meV": -26}, "valence_edge_at_a_fixed_lattice": {"at": "Γ", "slope_at_300_K_meV_per_K": -0.01, "zero_point_shift_meV": 14, "shift_at_300_K_meV": 8}, "conduction_edge_at_a_fixed_lattice": {"at": "Γ", "slope_at_300_K_meV_per_K": -0.17, "zero_point_shift_meV": -31, "shift_at_300_K_meV": -67}, "frohlich_coupling": {"hole": 0.38, "electron": 0.2}, "frohlich_binding_meV": {"hole": 14, "electron": 7}, "frohlich_mass_m_e": {"hole": 0.56, "electron": 0.15}, "mean_electronic_permittivity": 8.6, "mean_static_permittivity": 11.1, "mean_polar_phonon_meV": 37, "mean_phonon_meV": 24, "rms_displacement_along_one_axis_pm": {"S": {"0 K": 4.9, "300 K": 9.1}, "Cu": {"0 K": 5.2, "300 K": 12.1}, "Ga": {"0 K": 4.3, "300 K": 9.4}, "Te": {"0 K": 3.7, "300 K": 9.0}}, "volume_change_in_a_learned_potential_percent": {"0 K": 0.53, "300 K": 0.82}, "axes_change_at_300_K_in_a_learned_potential_percent": {"a": 0.56, "b": 0.02, "c": -0.07}}, "structure": {"cell": {"a": 12.141, "b": 5.484, "c": 5.513, "beta": 116.31}, "sites": [["Cu", "4c", 0.1382, 0, 0.8629], ["Ga", "4c", 0.1301, 0.5417, 0.3961], ["Te", "2a", 0, 0.2593, 0], ["S", "2b", 0, 0.78, 0.5], ["S", "4c", 0.25, 0.2769, 0.746]], "relaxed_in": "r²SCAN", "starting_structure": "a calculated one from the Open Quantum Materials Database"}, "ground_state": {"method": "r²SCAN", "program": "our DFT code", "energy_above_hull_meV_per_atom": 42, "band_gap_eV": 0.98, "band_gap_with_spin_orbit_eV": 0.96, "magnetic_order": "none"}, "notes_on_the_results": {"notes": ["A second learned potential, PET-MAD, gives its own expansion, likewise of a structure that it relaxed, which moves the gap by −24 meV at 0 K and −48 meV at 300 K, with a slope of −0.129 meV/K.", "Halving that mesh moves the shifts at 0 and 300 K by 7 and 3 meV, and the slope by 0.02 meV/K.", "In VASP's runs for the vibrations, the gap between the wave vectors of the ground state's edges is 0.98 eV before any shift."]}, "run_times": {"this_property": ["Our DFT code, r²SCAN single point, 8 runs (8 atoms): from 12 s (128 k-points) to 26 s (245 k-points) on 4 vCPUs (AMD EPYC), summing to 2.4 min.", "Our DFT code, r²SCAN DFPT permittivity and Born charges with their ground state (8 atoms, 128 k-points, 432-point k-mesh for the density and further k-points of its own for the field's response): 2.0 min on 16 vCPUs (AMD EPYC).", "The learned potential PET-OMAD, relaxation, and quasi-harmonic phonons in supercells (8-atom unit cell): 86 s on 4 vCPUs (AMD EPYC).", "Our DFT code, r²SCAN single point with band energies, 7 runs (8 atoms, 128 k-points, bands at 42 k-points): 15 to 24 s each on 4 vCPUs (AMD EPYC), summing to 2.1 min.", "The learned potential PET-MAD, relaxation, and quasi-harmonic phonons in supercells (8-atom unit cell): 94 s on 4 vCPUs (AMD EPYC)."]}}